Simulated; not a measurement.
{"formula": "MgCd2ZnO4", "space_group": "Imma", "property": "spin–orbit splittings at the band edges", "method": {"name": "r²SCAN with spin–orbit coupling", "program": "dft", "known_error": "In our tests on 11 semiconductors with no atom heavier than tellurium, r²SCAN's split-off energies were typically 5% under the measured ones (in Carrier and Wei, arXiv:cond-mat/0403409), while its gaps are usually too narrow, and its spin splittings have had only one test against measurement (Sakano et al., arXiv:1205.3005)."}, "notes": ["The bands, and so the gap, were made self-consistent with spin–orbit coupling, with no atom moved.", "The crystal has an inversion, which with time reversal keeps every level twofold, so no band's spins are split.", "The remaining notes are on the crystal's structure and ground state.", "The gap of an oxide of Zn, Cd, In or tetravalent Sn in r²SCAN is often half the real one."], "structure": {"cell": {"a": 6.327, "b": 6.345, "c": 8.975}, "sites": [["Mg", "4c", 0.25, 0.25, 0.25], ["Cd", "4a", 0, 0, 0], ["Cd", "4d", 0.25, 0.25, 0.75], ["Zn", "4b", 0, 0, 0.5], ["O", "8h", 0, 0.0206, 0.2577], ["O", "8i", 0.2314, 0.25, 0.4894]], "relaxed_in": "r²SCAN", "starting_structure": "a calculated one from the Alexandria database"}, "values": {"r²SCAN_gap_without_the_coupling_eV": 0.99, "r²SCAN_gap_with_the_coupling_eV": 0.98, "valence_top_at": "Γ", "conduction_bottom_at": "Γ", "valence_spin_splitting_meV": 0, "valence_spin_splitting_coefficient_α_eV_Å": 0, "conduction_spin_splitting_meV": 0, "conduction_spin_splitting_coefficient_α_eV_Å": 0}, "ground_state": {"method": "r²SCAN", "program": "dft", "energy_above_hull_meV_per_atom": 77, "magnetic_order": "none"}, "notes_on_the_results": {"notes": ["Without the coupling, neither edge is a threefold level that lies clear of the other bands, so no split-off energy is given."]}, "run_times": {"this_property": ["r²SCAN+SOC single point with band energies (16 atoms, 72 k-points, with a search for the band edges over many further k-points): 16 s on 16 vCPUs (AMD EPYC)."]}}